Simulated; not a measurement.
{"series": "Knocking Ga, kicked with any ligands of its own, off bare amorphous InGaZnO₄, along the normal, after a modification (O replaced by 2 Cl)", "what_changes": "the coverage, and with it the site", "about": "These values are gathered from the members' own records, and the series may have further members that aren't given here. A pair of members is compared in the methods that have both. The methods disagree on it if two put it in opposite orders, each by more than any stated margin, and it's otherwise too close to tell if one is within that margin. Signs are counted likewise. A percentage is null where the mean size is within the margin. Agreement between methods doesn't show that they're right.", "quantities": [{"quantity": "the least kick that takes it off, in eV", "methods_and_checks": ["Molecular dynamics in r²SCAN in VASP, on few k-points, with each threshold found to within 3%. Where surfaces are compared, each has one site, chosen for its few bonds to the host, and beside a foreign atom if any is. It needn't be the easiest site. A group's atoms all get the same velocity, and the threshold for a recoil of just one of them could be quite different. A sample was searched again in other functionals. Three thresholds in r²SCAN were checked against electron-beam damage. A threshold's largest part is the energy to free an atom, which was checked by 24 elements' cohesive energies, without zero-point or spin–orbit terms. In r²SCAN those are a mean of 0.36 eV (6%) off, and the differences between elements 0.51 eV (25%), of which 94% have the right sign. The three thresholds meet the marks that were set beforehand, and those differences miss theirs, of 20%. Neither check has a surface of this sort, so it's unchecked."], "members": [{"member": "none: Ga from atom 80, with 4 bonds to O", "note": "It probably has to squeeze past another atom.", "r²SCAN": 14.7, "PBEsol": 14.6, "RPBE": 12.6}, {"member": "4 in the cell, or 3.4 per nm²: GaCl₂ from atom 85, with 2 bonds to O", "note": "GaCl₂O leaves. Its own record lists doubts.", "r²SCAN": 14.0}, {"member": "9 in the cell, or 7.7 per nm²: GaCl₂ from atom 79, with 2 bonds to Cl", "note": "GaCl₅Zn leaves. Its own record lists doubts.", "r²SCAN": 2.65}]}, {"quantity": "the frozen removal energy, in eV", "methods_and_checks": ["In VASP, on few k-points. The energy to take the kicked atoms far away with every atom frozen, theirs and the slab's, as single points on the r²SCAN structure. The slab and the free atoms are each neutral, and each the lowest that a few starting spins led to. The other methods start from r²SCAN's electronic states, and only rVV10 has long-range dispersion. Nothing relaxes, so it's more than a desorption energy. It can't be measured."], "members": [{"member": "none: Ga from atom 80, with 4 bonds to O", "r²SCAN": 11.96, "r²SCAN+rVV10": 12.16, "PBEsol": 12.07, "RPBE": 10.29, "HSE06": 12.18}, {"member": "4 in the cell, or 3.4 per nm²: GaCl₂ from atom 85, with 2 bonds to O", "note": "Its own record lists doubts.", "r²SCAN": 6.02, "r²SCAN+rVV10": 6.49, "PBEsol": 5.77, "RPBE": 4.32, "HSE06": 5.87}, {"member": "9 in the cell, or 7.7 per nm²: GaCl₂ from atom 79, with 2 bonds to Cl", "note": "Its own record lists doubts.", "r²SCAN": 4.47, "r²SCAN+rVV10": 4.68, "PBEsol": 4.41, "RPBE": 3.72, "HSE06": 4.56}], "agreement": {"margin": 0.1, "all methods": {"on_each_member's_sign": {"agree": 3, "disagree": 0}, "on_each_pair's_order": {"agree": 3, "disagree": 0}}, "r²SCAN+rVV10 against r²SCAN": {"on_each_member's_sign": {"agree": 3, "disagree": 0}, "on_each_pair's_order": {"agree": 3, "disagree": 0}, "mean_difference": 0.293, "mean_absolute_difference_as_percent_of_the_mean_size": 3.9, "mean_absolute_difference_in_changes_between_members_as_percent_of_their_mean_size": 3.6}, "PBEsol against r²SCAN": {"on_each_member's_sign": {"agree": 3, "disagree": 0}, "on_each_pair's_order": {"agree": 3, "disagree": 0}, "mean_difference": -0.0667, "mean_absolute_difference_as_percent_of_the_mean_size": 1.9, "mean_absolute_difference_in_changes_between_members_as_percent_of_their_mean_size": 4.8}, "RPBE against r²SCAN": {"on_each_member's_sign": {"agree": 3, "disagree": 0}, "on_each_pair's_order": {"agree": 3, "disagree": 0}, "mean_difference": -1.37, "mean_absolute_difference_as_percent_of_the_mean_size": 18.4, "mean_absolute_difference_in_changes_between_members_as_percent_of_their_mean_size": 12.7}, "HSE06 against r²SCAN": {"on_each_member's_sign": {"agree": 3, "disagree": 0}, "on_each_pair's_order": {"agree": 3, "disagree": 0}, "mean_difference": 0.0533, "mean_absolute_difference_as_percent_of_the_mean_size": 2.0, "mean_absolute_difference_in_changes_between_members_as_percent_of_their_mean_size": 4.9}}}]}